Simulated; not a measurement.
{"formula": "C7H8BBrO3", "space_group": "P-1", "property": "band gap", "method": {"name": "HSE06, without phonons or spin–orbit coupling, but for the values that name the coupling", "program": "dft", "known_error": "In our tests on crystals of molecules or rare-gas atoms, HSE06's gap was 2 to 4.6 eV narrower than our G₀W₀'s and 3.8 narrower than one measured band gap, though 0.3 above one edge of absorption."}, "notes": ["Coordinates of k are in the reciprocal axes of the conventional cell."], "values": {"band_gap_eV": 4.24, "gap_type": "indirect", "valence_top_at": "zone-boundary point k = (0, 0.5, 0.5)", "conduction_bottom_at": "zone-boundary point k = (0, 0.5, 0)", "least_direct_gap_eV": 4.27, "least_direct_gap_at": "zone-boundary point k = (0, 0.5, 0.5)", "band_gap_with_spin_orbit_eV": 4.23}, "structure": {"cell": {"a": 7.395, "b": 7.8, "c": 8.143, "alpha": 69.29, "beta": 70.87, "gamma": 87.76}, "sites": [["C", "2i", 0.0064, 0.2521, 0.321], ["C", "2i", 0.0578, 0.7446, 0.3716], ["C", "2i", 0.067, 0.2203, 0.4753], ["C", "2i", 0.0658, 0.2206, 0.0263], ["C", "2i", 0.1727, 0.6853, 0.6786], ["C", "2i", 0.2349, 0.681, 0.3723], ["C", "2i", 0.2937, 0.6514, 0.5242], ["H", "2i", 0.0139, 0.7693, 0.2515], ["H", "2i", 0.0617, 0.8756, 0.9191], ["H", "2i", 0.0332, 0.3595, 0.9552], ["H", "2i", 0.1836, 0.181, 0.929], ["H", "2i", 0.2229, 0.6662, 0.7943], ["H", "2i", 0.343, 0.1291, 0.2391], ["H", "2i", 0.4343, 0.6076, 0.523], ["H", "2i", 0.4168, 0.0401, 0.6492], ["B", "2i", 0.2617, 0.1398, 0.487], ["O", "2i", 0.1314, 0.2157, 0.1744], ["O", "2i", 0.3008, 0.105, 0.6469], ["O", "2i", 0.3924, 0.1024, 0.3416], ["Br", "2i", 0.4024, 0.6384, 0.158]], "relaxed_in": "r²SCAN+rVV10", "starting_structure": "a measured one from the Crystallography Open Database"}, "ground_state": {"method": "r²SCAN+rVV10", "program": "dft", "energy_above_hull_meV_per_atom": 222, "band_gap_eV": 3.44, "magnetic_order": "none"}, "notes_on_the_results": {"notes": ["The gap with spin–orbit coupling is HSE06's, less the 0.01 eV that the coupling takes from the gap in r²SCAN on this structure.", "The remaining notes are on the crystal's structure and ground state.", "Its volume ends 6% smaller than in the measured structure from which it began. The calculation leaves out thermal and zero-point expansion."]}, "run_times": {"this_property": ["HSE06 single point with band energies (40 atoms, 12 k-points, bands at 4 k-points): 20 s on 16 vCPUs (AMD EPYC).", "r²SCAN single point, 2 runs (40 atoms): 6 s (3×3×3 k-mesh) and 13 s (100 k-points) on 16 vCPUs (AMD EPYC).", "r²SCAN single point with band energies, 3 runs (40 atoms, 3×3×3 k-mesh): from 7 s (bands at 15 k-points) to 12 s (bands at 126 k-points) on 16 vCPUs (AMD EPYC), summing to 28 s.", "r²SCAN+SOC single point with band energies (40 atoms, 3×3×3 k-mesh, with a search for the band edges over many further k-points): 21 s on 16 vCPUs (AMD EPYC).", "Together these used 23 vCPU-minutes.", "Of these, the runs added for a study of the band edges with spin–orbit coupling (methods run: r²SCAN, r²SCAN+SOC) used 18 vCPU-minutes.", "A calculation may also rest on runs that weren't added for it."]}}